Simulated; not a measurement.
{"formula": "Sc2SeS2", "space_group": "Immm", "property": "point defect", "of": {"defect": "Se vacancy"}, "method": {"name": "DD-RSH-CAM supercell at one k-point, with the atoms held where r²SCAN left them after a search in PBEsol, and corrected for its size", "program": "VASP 6.6.1, with our DFT code for the band gap and the permittivities, and pydefect 0.10.1 for the correction", "known_error": "Seven anion vacancies' levels were 0.2 eV from measured ones on average."}, "notes": ["Charges from +2 to 0 were calculated, in a supercell of 50 atoms whose images lie 10.9 Å apart. There, at one mean-value k-point, away from Γ, VASP relaxed five defect structures with PBEsol, and then, with r²SCAN, the best at each charge that the defect held. A relaxation stops, often at its first step in the second functional, once it is predicted to gain under 4 meV more in the first or 8 meV in the second, and that gain is counted. One that runs out of steps may have up to 50 meV left. The size correction (after Kumagai and Oba) uses a static permittivity of 15 to 22 by axis.", "The remaining notes are on the crystal's structure and ground state.", "The gap in r²SCAN is typically 20 to 30% too narrow, by our tests."], "caution": "Some of these results are doubtful; see the notes after them.", "structure": {"cell": {"a": 3.765, "b": 5.112, "c": 11.86}, "sites": [["Sc", "4i", 0, 0, 0.1631], ["Se", "2b", 0, 0.5, 0.5], ["S", "4j", 0.5, 0, 0.3098]], "relaxed_in": "r²SCAN", "starting_structure": "a calculated one, made by putting other elements into a structure from the Materials Project or the Crystallography Open Database and relaxing it with the learned potential PET-OMat"}, "values": {"host_band_gap_eV": 2.45, "stable_charges": [2, 1, 0], "further_charges_may_be_stable": true, "transition_levels": [{"charges": "+2/+1", "above_valence_band_eV": null, "below_conduction_band_eV": null}, {"charges": "+1/0", "above_valence_band_eV": null, "below_conduction_band_eV": null}]}, "ground_state": {"method": "r²SCAN", "program": "our DFT code", "energy_above_hull_meV_per_atom": 13, "magnetic_order": "none"}, "notes_on_the_results": {"notes": ["VASP then ran DD-RSH-CAM on three of the defect's structures and on the perfect cell, with the atoms held. Those are the states that were stable in r²SCAN or might become so, and the hybrid hasn't tested any other charge. The valence-band top is the perfect cell's highest level, moved by r²SCAN's step from its k-point to the true top, and the gap of 2.5 eV is DD-RSH-CAM's by our DFT code. DD-RSH-CAM's share of exact exchange falls from 100% at short range to 13% at long range, which is the inverse of the crystal's electronic permittivity, and is half way between at 0.4 Å.", "A carrier that is widely spread in r²SCAN isn't shown to be localised in the hybrid. In so small a cell its exchange with itself and the size correction then make its level too deep, so that isn't settled.", "As the Fermi level rises through the gap, the defect's charge goes from +2 to +1, then 0. (+2/+1) isn't settled, and came out 1.97 eV above the valence-band top and 0.49 eV below the conduction-band bottom. (+1/0) isn't settled: at a charge of 0, a further electron may well be held like the one before it, but this method can't show by how much. It isn't known whether the defect can turn negative.", "Counting from the valence-band top, the study from r²SCAN's energies, in HSE06's gap of 2.1 eV, has (+2/+1) at 1.90 eV; (+1/0) not settled. That puts (+2/+1) 0.23 eV below HSE06's conduction-band bottom.", "At a charge of +2, its 4 nearest Sc (at first 2.70 Å away) move about 0.3 Å outwards. At a charge of +1, with one unpaired electron and 57% of the atoms' spin on four Sc, its 4 nearest Sc (at first 2.70 Å away) move about 0.2 Å outwards.", "These further numbers aren't settled. By DD-RSH-CAM's own states, at +2, +1 and 0, (+1/0) lies 0.12 eV inside the conduction band. The energy of so spread an electron depends on the cell. At its one k-point, the perfect crystal's lowest empty level lies 0.53 eV above the conduction-band bottom, and the electron gains up to 0.23 eV by exchange with itself.", "The study in r²SCAN has these doubts, which the hybrid hasn't tested. With the Fermi level at the conduction-band bottom, S on Se's site and a distant vacancy of S together cost 0.7 eV less, so there this vacancy may turn into such a pair."]}, "run_times": {"this_property": ["Our DFT code, r²SCAN DFPT permittivity and Born charges with their ground state (5 atoms, 144 k-points, further k-points of its own for the field's response): 41 s on 4 vCPUs (AMD EPYC).", "Our DFT code, RPA@r²SCAN dielectric matrix at one q-point with its ground state (5 atoms, 9 k-points, 1,025 empty bands, 150 eV screening cutoff): 12 s on 16 vCPUs (AMD EPYC).", "Our DFT code, DD-RSH-CAM single point (5 atoms, 72 k-points): 23 s on 16 vCPUs (AMD EPYC).", "Our DFT code, DD-RSH-CAM's screened stand-in single point with band energies (5 atoms, 72 k-points, bands at 3 k-points): 28 s on 16 vCPUs (AMD EPYC).", "Our DFT code, r²SCAN single point (5 atoms, 72 k-points): 5 s on 4 vCPUs (AMD EPYC).", "Our DFT code, HSE06 single point with band energies (5 atoms, 72 k-points, bands at 3 k-points): 80 s on 16 vCPUs (AMD EPYC).", "Our DFT code, r²SCAN single point with band energies (5 atoms, 243 k-points, bands at 4 k-points): 9 s on 4 vCPUs (AMD EPYC).", "Our DFT code, r²SCAN DFPT Γ-point phonons, permittivity and Born charges with their ground state (5 atoms, 144 k-points, further k-points of its own for the field's response): 17 s on 16 vCPUs (AMD EPYC).", "pydefect, finite-size charge corrections, 7 runs: 2 to 3 s each on 4 vCPUs (AMD EPYC), summing to 15 s.", "Its runs, timed or not, include those on the perfect crystal, and the semilocal search for the defect's structures."]}}